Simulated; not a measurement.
{"formula": "Zn4Se3S", "space_group": "P-43m", "property": "electric field gradients and quadrupole couplings", "method": {"name": "r²SCAN", "program": "dft", "known_error": "In our tests on 74 crystals, 83 quadrupole couplings of various elements lay typically 10% from the measured ones, and within 25% four times in five, though small ones can be far off."}, "notes": ["The gradients are for atoms at rest. Vzz is the tensor's principal value of largest size. A coupling is the size of eQVzz/h, for the isotope's tabulated quadrupole moment Q (Stone, IAEA, INDC(NDS)-0833, 2021).", "The remaining notes are on the crystal's structure and ground state.", "The gap in r²SCAN is typically 20 to 30% too narrow, by our tests."], "values": {"sites": {"Zn": {"Vzz_1e21_V_per_m2": -0.44, "asymmetry": 0.0, "Vzz_axis": "along ⟨111⟩ (towards a neighbouring S)", "isotope": "67Zn", "quadrupole_coupling_size_MHz": 1.29, "highest_NQR_line_MHz": 0.387}, "Se": {"Vzz_1e21_V_per_m2": -3.06, "asymmetry": 0.0}, "S": {"Vzz_1e21_V_per_m2": 0.0}}}, "structure": {"cell": {"a": 5.597}, "sites": [["Zn", "4e", 0.2436, 0.2436, 0.2436], ["Se", "3c", 0, 0.5, 0.5], ["S", "1a", 0, 0, 0]], "relaxed_in": "r²SCAN", "starting_structure": "an ordered model of a disordered alloy, made by putting other elements into a structure from the Materials Project or the Crystallography Open Database and relaxing it with the learned potential PET-OMat"}, "ground_state": {"method": "r²SCAN", "program": "dft", "energy_above_hull_meV_per_atom": 7, "magnetic_order": "none"}, "notes_on_the_results": {"notes": ["Among the atoms of Zn, Vzz lies along 4 different directions."]}, "run_times": {"this_property": ["r²SCAN single point with electric field gradients (8 atoms, 256 k-points): 7 s on 4 vCPUs (AMD EPYC)."]}}